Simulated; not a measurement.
{"formula": "MnCu5Al2", "space_group": "P4/mmm", "property": "Bader charges", "method": {"name": "r²SCAN, with Bader's analysis of the density", "program": "our DFT code", "known_error": "In our tests on over 100 crystals, our DFT code's and VASP's mean charges of an element differed by 0.01 e in the median, and by about 0.3 e at most, in perchlorates, where our DFT code's match a calculation with all the electrons."}, "notes": ["Sites are numbered by element in the order of the structure's list, and are given only where an element's atoms differ by 0.05 e or more.", "A Bader charge is not an oxidation state: in a salt it's usually smaller, and in an alloy it also counts how the atoms share the space.", "Our own script averages the atoms' charges, and gives any maximum of the density on a bond between two like atoms of a non-metal or metalloid to those atoms.", "Electrons between the atoms, as in an electride, count as an atom's unless the density has a maximum there.", "The remaining notes are on the crystal's structure and ground state.", "r²SCAN can give a metal moments that are too large, or that the real one lacks, and can choose the wrong order."], "caution": "The crystal's structure or ground state is in some doubt; see the notes after the results.", "values": {"mean_charges_e": {"Mn": 0.54, "Cu": -0.71, "Al": 1.5}, "charges_of_unlike_sites_e": {"Cu1": -0.11, "Cu2": -0.86}, "mean_basin_volumes_Å3": {"Mn": 11.6, "Cu": 14.6, "Al": 7.8}}, "structure": {"cell": {"a": 4.161, "c": 5.784}, "sites": [["Mn", "1a", 0, 0, 0], ["Cu", "1d", 0.5, 0.5, 0.5], ["Cu", "4i", 0, 0.5, 0.2555], ["Al", "1b", 0, 0, 0.5], ["Al", "1c", 0.5, 0.5, 0]], "relaxed_in": "r²SCAN", "starting_structure": "a calculated one from the Open Quantum Materials Database"}, "ground_state": {"method": "r²SCAN", "program": "our DFT code", "energy_above_hull_meV_per_atom": 24, "magnetic_order": "antiferromagnetic"}, "notes_on_the_results": {"notes": ["The remaining notes are on the crystal's structure and ground state.", "Against the structure on which the magnetic orders were first compared, the lowest one's relaxation strains the crystal by up to 1.2%."]}, "run_times": {"this_property": ["Our DFT code, r²SCAN single point with Bader charges (16 atoms, 432 k-points, spin-polarised): 35 s on 16 vCPUs (AMD EPYC)."]}}